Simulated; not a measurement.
{"formula": "Ag2CdGeTe2Se2", "space_group": "Fmm2", "property": "lattice thermal conductivity", "of": {"temperature_K": 600}, "method": {"name": "the phonons' Boltzmann equation with three-phonon, four-phonon and isotope scattering but none by electrons, and wave-like tunnelling between branches, on forces from r²SCAN+rVV10", "program": "The DFT code, phono3py 4.13 and FourPhonon 1.3, with our own scripts for the force constants", "known_error": "In our tests near 300 K, some in PBEsol, crystals that were too anharmonic for this method or had imaginary modes came out at 0.3 to 4 times the measured value."}, "notes": ["Te and Se are ordered here on sites with like surroundings, over which a real sample may mix them at random. The conductivity is the ordered model's. Scattering by disorder is left out, so the disordered alloy's may be several times lower, above all where it mixes unlike masses.", "The supercells' electrons are smeared by 0.2 eV, which weakens any anomaly that comes from the Fermi surface.", "Wavevectors q are in the reciprocal axes of the conventional cell.", "The values leave out spin–orbit coupling.", "The remaining notes are on the crystal's structure and ground state.", "r²SCAN+rVV10 puts Cu's and Ag's filled d levels too high, so such a compound's gap is typically 0.6 to 1.1 eV too narrow, and can close."], "caution": "Some of these results are doubtful; see the notes after them.", "structure": {"cell": {"a": 8.509, "b": 8.783, "c": 12.304}, "sites": [["Ag", "8b", 0.25, 0.25, 0], ["Cd", "4a", 0, 0, 0.228], ["Ge", "4a", 0, 0, 0.7314], ["Te", "8c", 0, 0.2349, 0.8582], ["Se", "8d", 0.2265, 0, 0.6141]], "relaxed_in": "r²SCAN+rVV10", "starting_structure": "a calculated one from the Open Quantum Materials Database"}, "values": {"conductivity_W_per_m_K": null}, "ground_state": {"method": "r²SCAN+rVV10", "program": "dft", "energy_above_hull_meV_per_atom": 44, "magnetic_order": "none"}, "notes_on_the_results": {"notes": ["The conductivity isn't settled, since in displacements as large as thermal motion's at 600 K the cubic forces are 33.6% of the harmonic ones, and we trust force constants of the lattice at rest only up to 30%. The fitted force constants give no imaginary phonon.", "Its phonons' widths are on average 22.2% of their frequencies, counting none as over 100%, where we trust this perturbation theory only up to 8%. Without four-phonon scattering, whose calculated rates are unsure once they are so high, the mean width would be 12.5%. The solution itself came to 0.31 W/(m K), as a mean over directions. That and the figures below may be far off, and count as no values. In our tests, crystals that were too anharmonic mostly came out at 0.4 to 0.9 times their measured conductivities, but CuI at 4 times. The force constants were fitted to the forces in 178 randomly displaced supercells, without the long-range forces of Born charges, which need a gap.", "By direction, the solution came to 0.36 W/(m K) along a, 0.33 along b and 0.26 along c.", "In r²SCAN+rVV10 the crystal has no gap, or one of under 0.1 eV. Heat that electrons carry, which is most of a good metal's, is left out, and so is their scattering of phonons. In our test, InAs, InSb and black phosphorus, whose calculated gaps are under 0.1 eV, came within 13% of their measured conductivities. Cu, TiC and θ-TaN came within 15% of the lattice's part in published calculations that have that scattering, but W was 4 times as high. Al was about 2 to 3.5 times as high as published even without it. TiN, HfN, TaC and NbC, which were checked for their high values, were 4 to 9 times as high as published lattice parts.", "The heat capacity is 1.43 MJ/(m³ K). In displacements as large as classical thermal motion's, the cubic forces are 34% of the harmonic ones. The strongest bonds set that figure, which says little of a loosely held atom. Over all the modes, most of which carry little heat, the phonons' widths are on average 22.2% of their frequencies, and would be 12.5% without four-phonon scattering. Four-phonon collisions make 45% of the scattering of those that carry the heat.", "Half of the heat is carried by phonons below 39 cm⁻¹, and nine tenths below 92, in a spectrum that reaches 252 and whose widest gap runs from 177 to 221. Half is carried by free paths of over 1.4 nm, in modes that hold 2.3% of the heat capacity. Half is carried by phonons that are faster than 1.2 km/s, and half by those that live longer than 0.86 ps. These medians follow whichever modes still carry the heat, so more scattering can raise them.", "By frequency, in steps of 20 cm⁻¹ from zero, the shares of the heat are 28, 23, 15, 16, 11 and 4%, with 4% above 120. By branch, counted from the lowest at each wavevector, the first 6 carry 15, 18, 5, 8, 5 and 8%, and the other 18 together 43%.", "These are the 8 modes with the largest shares of the heat on this mesh of 1,260 wavevectors, each with its number of equivalent wavevectors, its frequency, speed and lifetime, and their joint share: branch 1 at q = (1/9, 0, 0), ×2, 5 cm⁻¹, 1.1 km/s, 52 ps, 2.1%; branch 4 at q = (0, 1/7, 0), ×2, 20 cm⁻¹, 3.5 km/s, 3.5 ps, 1.9%; branch 1 at q = (1/9, 1/7, 1/5), ×8, 10 cm⁻¹, 1.1 km/s, 9.9 ps, 1.6%; branch 1 at q = (0, 1/7, 1/5), ×4, 10 cm⁻¹, 1.2 km/s, 14 ps, 1.4%; branch 4 at q = (1/9, 0, 1/5), ×4, 25 cm⁻¹, 3.2 km/s, 1.8 ps, 1.3%; branch 2 at q = (1/9, 0, 0), ×2, 8 cm⁻¹, 1.8 km/s, 11 ps, 1.2%; branch 1 at q = (1/9, 0, 1/5), ×4, 8 cm⁻¹, 1.2 km/s, 11 ps, 1.1%; branch 2 at q = (1/9, 1/7, 0), ×4, 12 cm⁻¹, 1.6 km/s, 5.8 ps, 1.1%. The modes nearest Γ also stand for the longer waves that the mesh misses, so their shares, and those of the lowest frequencies, depend on the mesh. The four-phonon rates are sampled at random, so the lifetime and share of a mode that is scattered mostly that way can be far off.", "It would be 52% higher without four-phonon scattering, the same with one isotope of each element, and the same by relaxation times, which treat every collision as resisting the flow. Tunnelling between modes gives 60% of it, or 0.19 W/(m K), which is left out of the shares of the heat above. Our own correction for the longest sound waves, which phono3py's mesh samples poorly, gives 3% of the conductivity. In grains of 100 nm, whose walls scatter every phonon, it is 0.31 W/(m K), or 100% as much. Of the heat in those grains, tunnelling aside, half is carried below 41 cm⁻¹ and nine tenths below 93, and the lowest three branches carry 35%. With the bulk crystal's tunnelling, the conductivity within such a grain is 0.35 W/(m K) along a, 0.32 along b and 0.25 along c. Tunnelling isn't calculated again for the mean values without four-phonon scattering, with one isotope of each element and in grains, but is held at 0.19 W/(m K).", "By the fitted force constants, the lowest optical mode at Γ is 17 cm⁻¹, moving the atoms mostly along a, with 32% of its kinetic energy on Cd, 28% on Ag, 21% on Se and 13% on Te; and the lowest mode of the waves that double the cell, at the zone-boundary point q = (0, 0, 1), is 14 cm⁻¹, with 66% of its kinetic energy on Ag, 24% on Te and 10% on Se. Under 40 cm⁻¹ the fit can be off by tens of cm⁻¹, and can hide a weak instability.", "At 600 K its phonons are strongly damped. Heat then also shifts their frequencies, which is left out, and can change the value by a third or more.", "A separate calculation of its harmonic spectrum, by frozen waves, found no imaginary mode at its own wavevectors."]}, "run_times": {"this_property": ["Drawing of randomly displaced supercells: 1 s on 4 vCPUs (AMD EPYC).", "r²SCAN+rVV10 single point, 182 runs: from 19 s (24 atoms, 32 k-points) to 1.9 min (40 atoms, 60 k-points) on 16 vCPUs, summing to 1.9 h.", "phono3py and FourPhonon, phonon Boltzmann transport with three-phonon scattering and randomly sampled four-phonon processes, after a fit of force constants to given forces (8 atoms, 1,260 three-phonon q-points): 3.1 min on 16 vCPUs (AMD EPYC).", "Together these used 31 vCPU-hours."]}}